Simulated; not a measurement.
{"formula": "MnInCr2O6", "space_group": "P1", "property": "band gap", "method": {"name": "HSE06, without phonons or spin–orbit coupling", "program": "dft", "known_error": "In our tests on 44 magnetic insulators of 3d metals, HSE06 missed the measured gap, mostly an edge of absorption, by 0.7 eV on average, and was usually too wide."}, "notes": ["Whether the gap is direct is judged in the zone of the magnetic cell, which is twice as large as the crystal's primitive cell and folds its bands.", "Excitations within a partly filled d shell can absorb light far below this gap.", "HSE06 with spin–orbit coupling isn't set up here for magnets.", "Spin–orbit coupling, which is left out, may change this gap.", "The remaining notes are on the crystal's structure and ground state.", "r²SCAN+U can choose the wrong magnetic order, or give one to a crystal that really has none."], "structure": {"cell": {"a": 5.104, "b": 5.131, "c": 5.41, "alpha": 62.08, "beta": 63.43, "gamma": 61.38}, "sites": [["Mn", "1a", 0, 0, 0], ["In", "1a", 0.491, 0.4871, 0.5351], ["Cr", "1a", 0.2044, 0.2034, 0.3921], ["Cr", "1a", 0.6962, 0.6982, 0.908], ["O", "1a", 0.0674, 0.4019, 0.7084], ["O", "1a", 0.2999, 0.9269, 0.1764], ["O", "1a", 0.4313, 0.8316, 0.6691], ["O", "1a", 0.5749, 0.3242, 0.1839], ["O", "1a", 0.8312, 0.0683, 0.6983], ["O", "1a", 0.9254, 0.5991, 0.182]], "relaxed_in": "r²SCAN+U (U = 1.7 eV on Mn and 1 eV on Cr)", "starting_structure": "a calculated one from the Alexandria database"}, "values": {"band_gap_eV": 2.6, "gap_type": "indirect, but nearly direct", "least_direct_gap_eV": 2.62, "band_gap_with_spin_orbit_eV": null, "sizes_of_the_largest_moments_within_atomic_spheres_μB": {"Mn": 3.39, "Cr": 2.43}}, "ground_state": {"method": "r²SCAN+U", "program": "dft", "energy_above_hull_meV_per_atom": 69, "band_gap_eV": 1.1, "magnetic_order": "antiferromagnetic"}, "run_times": {"this_property": ["HSE06 single point (20 atoms, 32 k-points, spin-polarised): 37 s on 16 vCPUs (AMD EPYC)."]}}